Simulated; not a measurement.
{"material": "amorphous SiO₂/largely crystalline HfO₂ with an oxide layer of 75% Yb and 25% Sr", "family": "dipole layers between amorphous silica and largely crystalline hafnia", "design": {"dopant": "Yb", "codopant": "Sr", "share": 25}, "added_cations_1e14_per_cm2": {"Sr": 1.81, "Yb": 5.44}, "method": "Learned potentials made this structure. NEP89 quenched the two films, and PET-MAD relaxed them, and then, with every mass set to 25 u, melted the middle of the stack at 5000 K, held it at 3200 K for 4.5 ps, cooled it to 1400 K in 9 ps and then to 100 K, and relaxed it. r²SCAN in VASP at 420 eV (PAW, Γ point, dipole correction) then relaxed it for up to 12 steps, towards 0.12 eV/Å. Atoms tagged 0 stayed where the potentials put them, and those tagged 2 moved as one body. A threshold shift is the vacuum step of a blank, which is the same stack with a layer of HfO₂, less this stack's. The learned potential is poor for open 4f shells, so it melted Lu in place of Yb, and only the DFT relaxation tells the two apart. There Yb is trivalent, with its 4f electrons held in the core, so their levels are left out of the gap. Our DFT code has no PAW file of Eu, Gd or Yb with 4f in the core, so VASP calculated these cells. The undoped ones are our DFT code's.", "check_against_measurements": "This method missed its check: for six elements, differences between mean shifts were 0.32 V off, where 0.25 was allowed and predicting no change gives 0.44. That supports a large change's direction, and not its size. The other quantities are unchecked. Measured with Sr alone, in other stacks: the most negative of five caps of unknown dose (Kirsch et al., Applied Physics Letters, 2008), whose shifts were 0.25 to 0.6 V in size (Sivasubramani et al., VLSI Symposium 2007). No measured shift was compared for Yb.", "limits": "There is no silicon channel, gate metal or fixed charge, and the layer was put at the interface by hand. The potentials have no explicit long-range electrostatics. PET-MAD's energies favour large dipoles more than r²SCAN's do, so it probably exaggerates differences between layers. The slab's free faces can set its gap. The melt's height is fixed by an assumed volume for each oxide, which the added thickness mostly repeats.", "note": "This is one small glass. Its step scatters from glass to glass by 0.6 to 1.2 V, depending on the layer, so only the mean of many is a prediction. A state's shares are of its weight inside VASP's PAW spheres, and another division would give other shares.", "zero_of_the_shifts": "The blank only adds HfO₂ to HfO₂, which should shift nothing, yet its vacuum step lies 0.26 ± 0.05 V from that of the stack with no layer, for an unknown cause. So the zero of these shifts is unsure by about that much, and those from the blank were mostly more negative than the measured ones.", "threshold_shift_of_all_cells_V": {"mean": -0.468, "standard_error": 0.078, "cells": 127, "mean_from_the_stack_with_no_layer": -0.205}, "r2SCAN": {"vacuum_step_hafnia_less_silica_eV": -0.24, "slab_gap_eV": 2.603, "highest_filled_state_shares": {"O": 0.92, "Si": 0.0, "Hf": 0.07, "Yb": 0.01, "Sr": 0.0}, "lowest_empty_state_shares": {"O": 0.6, "Si": 0.37, "Hf": 0.0, "Yb": 0.02, "Sr": 0.01}, "threshold_shift_V": -1.551, "largest_force_left_eV_per_angstrom": 0.108, "dopants": {"Sr": {"effective_coordination_number": 5.42, "oxygen_bond_angstrom": 2.545, "share_of_its_oxygens_on_Si": 0.67, "share_of_its_oxygens_on_Hf": 0.42}, "Yb": {"effective_coordination_number": 4.96, "oxygen_bond_angstrom": 2.206, "share_of_its_oxygens_on_Si": 0.59, "share_of_its_oxygens_on_Hf": 0.56}}, "Si_O_Si_bridges": 37, "oxygens_on_one_Si": 21, "O_O_bonds": 0}, "structure_from_the_learned_potentials": {"cell_angstrom": [10.5, 10.5, 29.0], "elements": "O O Si O Si O Si O O O O Si O Si O O Si O O O O O O Si O O O O Si O O O Si Si Si O O Si O O Si O Si O O Si Si O O Si O Si Si O Si Si O O O O O O O O O O O Si O O Si Si Hf O O Hf O Hf Hf O O O O O O Hf O Hf O O O O O Hf Hf O Hf Hf O O Hf Hf O O Hf Hf Hf O O Hf O Hf O O O O O O Hf Hf O O O Hf O Hf O O O O O O O O O O O O Hf O O O Hf Hf Yb O Yb O Yb Yb O O Yb Sr O O O O O Sr O Yb O", "tags": "1110001100010010101011111100111101111010010011000101000010111001101101012222221122122222112122221221112112112121112222121212112111211111211211211111111111111111111", "positions_angstrom": [[6.244, 4.498, 10.615], [4.56, 7.971, 16.422], [1.639, 7.553, 11.198], [10.055, 2.446, 8.954], [4.059, 4.326, 6.004], [10.076, 6.903, 7.796], [5.09, 1.789, 15.098], [8.689, 2.226, 14.696], [9.13, 8.247, 5.917], [6.52, 6.773, 7.759], [8.006, 0.011, 5.849], [4.416, 8.509, 11.018], [5.602, 4.932, 5.938], [1.937, 6.441, 5.696], [1.254, 7.28, 9.677], [5.473, 0.71, 6.586], [0.445, 7.396, 15.248], [7.048, 4.171, 7.991], [0.965, 6.89, 16.685], [9.766, 10.467, 7.702], [8.881, 0.407, 10.175], [5.366, 8.186, 9.737], [3.237, 7.384, 11.252], [2.069, 10.46, 11.554], [4.836, 2.894, 9.024], [0.44, 6.745, 11.915], [3.003, 5.303, 5.158], [2.064, 6.485, 7.321], [8.419, 0.492, 11.739], [10.042, 6.264, 14.481], [2.077, 3.27, 9.363], [6.101, 2.205, 13.864], [3.913, 1.186, 6.43], [9.714, 10.09, 16.441], [6.079, 3.878, 9.235], [3.571, 9.937, 11.037], [7.644, 4.306, 13.405], [9.46, 9.825, 6.212], [7.962, 1.984, 12.127], [7.665, 1.368, 8.044], [1.809, 9.397, 5.953], [8.05, 7.792, 9.796], [6.841, 5.403, 6.935], [6.835, 9.361, 7.962], [0.309, 0.695, 15.834], [0.81, 2.526, 10.156], [6.793, 7.977, 8.818], [0.389, 10.054, 5.428], [3.007, 0.001, 5.721], [6.732, 8.686, 12.98], [3.948, 2.685, 5.712], [3.307, 2.974, 8.386], [1.074, 7.456, 8.156], [0.328, 6.162, 5.391], [9.141, 1.09, 8.718], [9.542, 6.713, 6.269], [9.63, 10.447, 12.629], [3.537, 4.511, 7.485], [6.625, 9.228, 14.441], [7.314, 9.788, 11.863], [2.856, 5.352, 13.162], [3.166, 1.264, 7.876], [1.465, 8.93, 7.516], [0.458, 3.275, 11.541], [5.264, 8.33, 12.388], [2.218, 7.992, 5.191], [1.208, 3.304, 14.539], [7.65, 2.717, 13.576], [8.254, 5.712, 6.156], [1.41, 1.03, 10.498], [6.946, 0.243, 7.092], [2.547, 3.354, 15.506], [9.802, 8.785, 23.405], [2.799, 2.287, 21.836], [8.048, 4.691, 23.831], [8.051, 0.877, 22.316], [9.797, 2.29, 21.833], [4.55, 0.877, 22.319], [6.35, 9.081, 16.417], [7.736, 5.96, 20.141], [2.799, 7.535, 21.82], [1.051, 9.929, 23.837], [1.385, 3.022, 19.489], [8.054, 9.934, 23.837], [9.801, 5.008, 22.017], [6.301, 8.786, 23.409], [6.299, 10.262, 22.027], [1.052, 6.123, 22.299], [8.01, 4.758, 16.335], [5.891, 10.374, 18.038], [4.547, 9.933, 23.842], [0.974, 0.419, 20.162], [9.806, 7.536, 21.817], [2.801, 3.541, 23.418], [6.3, 3.544, 23.413], [8.048, 2.248, 23.788], [2.849, 4.455, 19.896], [9.799, 3.542, 23.415], [9.802, 10.262, 22.021], [6.208, 5.267, 18.189], [4.914, 1.656, 18.236], [7.962, 6.346, 18.099], [4.552, 2.246, 23.793], [5.669, 2.484, 16.439], [6.161, 9.452, 19.808], [1.051, 0.876, 22.315], [9.936, 3.856, 19.819], [9.447, 7.772, 18.76], [1.05, 7.487, 23.775], [9.921, 9.383, 19.839], [1.051, 4.685, 23.833], [0.759, 6.662, 18.598], [2.283, 2.464, 16.844], [3.12, 4.792, 15.872], [6.301, 5.009, 22.011], [8.053, 7.493, 23.77], [6.296, 2.288, 21.832], [2.802, 5.006, 22.019], [2.83, 9.749, 19.852], [8.051, 6.126, 22.297], [2.701, 5.822, 18.473], [4.552, 4.69, 23.833], [10.317, 10.202, 17.992], [2.8, 8.784, 23.407], [4.624, 0.487, 20.196], [7.691, 5.952, 14.757], [1.046, 2.242, 23.79], [4.596, 5.592, 20.287], [9.724, 2.489, 18.183], [5.723, 5.996, 14.411], [6.302, 7.539, 21.818], [7.583, 7.38, 16.244], [0.97, 5.452, 20.3], [7.846, 7.478, 12.91], [4.313, 8.449, 19.645], [8.074, 10.118, 20.171], [4.554, 7.492, 23.77], [8.145, 3.485, 20.358], [6.348, 4.198, 19.898], [2.8, 10.26, 22.024], [2.836, 0.303, 18.165], [4.319, 3.198, 19.375], [4.551, 6.125, 22.298], [1.03, 1.535, 18.152], [0.184, 1.489, 13.858], [10.079, 8.759, 15.581], [9.24, 8.171, 11.479], [4.868, 0.262, 15.52], [7.945, 2.685, 16.917], [3.654, 6.499, 14.859], [8.152, 10.438, 16.497], [6.615, 8.002, 18.461], [4.663, 6.781, 18.334], [2.66, 9.93, 15.506], [1.981, 0.479, 13.073], [1.343, 8.379, 19.572], [3.698, 2.508, 14.623], [9.751, 5.242, 18.383], [6.652, 2.459, 18.692], [5.046, 4.393, 12.735], [1.846, 7.807, 14.503], [0.877, 4.923, 13.072], [1.14, 9.092, 11.421]]}, "structure_after_r2SCAN": {"cell_angstrom": [10.5, 10.5, 29.0], "elements": "O O Si O Si O Si O O O O Si O Si O O Si O O O O O O Si O O O O Si O O O Si Si Si O O Si O O Si O Si O O Si Si O O Si O Si Si O Si Si O O O O O O O O O O O Si O O Si Si Hf O O Hf O Hf Hf O O O O O O Hf O Hf O O O O O Hf Hf O Hf Hf O O Hf Hf O O Hf Hf Hf O O Hf O Hf O O O O O O Hf Hf O O O Hf O Hf O O O O O O O O O O O O Hf O O O Hf Hf Yb O Yb O Yb Yb O O Yb Sr O O O O O Sr O Yb O", "tags": "1110001100010010101011111100111101111010010011000101000010111001101101012222221122122222112122221221112112112121112222121212112111211111211211211111111111111111111", "positions_angstrom": [[6.334, 4.411, 10.631], [4.563, 7.925, 16.217], [1.651, 7.519, 11.204], [10.055, 2.446, 8.954], [4.059, 4.326, 6.004], [10.076, 6.903, 7.796], [5.094, 1.739, 14.883], [8.725, 2.194, 14.527], [9.13, 8.247, 5.917], [6.52, 6.773, 7.759], [8.006, 0.011, 5.849], [4.418, 8.499, 10.988], [5.602, 4.932, 5.938], [1.937, 6.441, 5.696], [1.286, 7.279, 9.665], [5.473, 0.71, 6.586], [0.429, 7.412, 15.062], [7.048, 4.171, 7.991], [1.003, 7.025, 16.517], [9.766, 10.467, 7.702], [8.923, 0.332, 10.125], [5.37, 8.173, 9.715], [3.25, 7.372, 11.233], [2.078, 10.436, 11.506], [4.837, 2.9, 9.015], [0.423, 6.699, 11.853], [3.003, 5.303, 5.158], [2.064, 6.485, 7.321], [8.442, 0.453, 11.675], [10.015, 6.235, 14.384], [2.07, 3.26, 9.35], [6.146, 2.128, 13.672], [3.913, 1.186, 6.43], [9.707, 10.086, 16.26], [6.132, 3.809, 9.249], [3.58, 9.926, 10.989], [7.683, 4.275, 13.259], [9.46, 9.825, 6.212], [8.01, 1.97, 11.962], [7.665, 1.368, 8.044], [1.809, 9.397, 5.953], [8.065, 7.787, 9.767], [6.841, 5.403, 6.935], [6.835, 9.361, 7.962], [0.334, 0.715, 15.734], [0.815, 2.492, 10.136], [6.793, 7.977, 8.818], [0.389, 10.054, 5.428], [3.007, 0.001, 5.721], [6.75, 8.672, 12.907], [3.948, 2.685, 5.712], [3.311, 2.978, 8.382], [1.074, 7.456, 8.156], [0.328, 6.162, 5.391], [9.141, 1.09, 8.718], [9.542, 6.713, 6.269], [9.648, 10.424, 12.577], [3.537, 4.511, 7.485], [6.682, 9.264, 14.347], [7.321, 9.77, 11.785], [2.836, 5.31, 13.007], [3.166, 1.264, 7.876], [1.465, 8.93, 7.516], [0.467, 3.198, 11.545], [5.266, 8.324, 12.356], [2.218, 7.992, 5.191], [1.246, 3.283, 14.471], [7.681, 2.687, 13.411], [8.254, 5.712, 6.156], [1.412, 0.992, 10.437], [6.946, 0.243, 7.092], [2.628, 3.331, 15.376], [9.77, 8.665, 23.144], [2.766, 2.167, 21.575], [8.015, 4.571, 23.571], [8.019, 0.757, 22.056], [9.764, 2.17, 21.572], [4.517, 0.757, 22.059], [6.347, 8.995, 16.276], [7.737, 5.856, 19.918], [2.766, 7.415, 21.559], [1.018, 9.809, 23.576], [1.379, 2.941, 19.236], [8.021, 9.814, 23.577], [9.768, 4.888, 21.756], [6.269, 8.666, 23.148], [6.267, 10.142, 21.767], [1.02, 6.003, 22.039], [7.994, 4.675, 16.153], [5.84, 10.289, 17.822], [4.515, 9.813, 23.582], [0.96, 0.336, 19.922], [9.773, 7.416, 21.556], [2.768, 3.421, 23.157], [6.267, 3.424, 23.152], [8.016, 2.128, 23.528], [2.82, 4.366, 19.659], [9.766, 3.422, 23.154], [9.769, 10.142, 21.76], [6.192, 5.182, 17.983], [4.856, 1.583, 18.0], [7.952, 6.254, 17.91], [4.519, 2.126, 23.532], [5.69, 2.398, 16.232], [6.118, 9.371, 19.584], [1.018, 0.756, 22.054], [9.924, 3.767, 19.564], [9.414, 7.686, 18.545], [1.018, 7.367, 23.515], [9.886, 9.285, 19.619], [1.018, 4.565, 23.572], [0.738, 6.591, 18.39], [2.463, 2.361, 16.686], [3.158, 4.795, 15.723], [6.268, 4.889, 21.751], [8.021, 7.373, 23.51], [6.263, 2.168, 21.572], [2.77, 4.886, 21.758], [2.791, 9.629, 19.636], [8.019, 6.006, 22.037], [2.662, 5.753, 18.264], [4.519, 4.57, 23.573], [10.314, 10.103, 17.799], [2.768, 8.664, 23.147], [4.568, 0.388, 19.953], [7.691, 5.884, 14.613], [1.014, 2.122, 23.529], [4.566, 5.486, 20.04], [9.737, 2.396, 17.967], [5.728, 5.953, 14.238], [6.27, 7.418, 21.558], [7.593, 7.322, 16.069], [0.944, 5.347, 20.062], [7.853, 7.461, 12.828], [4.284, 8.354, 19.416], [8.035, 10.02, 19.934], [4.522, 7.372, 23.51], [8.127, 3.395, 20.064], [6.315, 4.08, 19.663], [2.768, 10.14, 21.763], [2.772, 0.14, 17.929], [4.29, 3.104, 19.157], [4.518, 6.004, 22.038], [1.044, 1.439, 17.936], [0.225, 1.498, 13.754], [10.068, 8.798, 15.326], [9.274, 8.163, 11.433], [4.786, 0.231, 15.295], [7.936, 2.555, 16.747], [3.668, 6.482, 14.655], [8.156, 10.483, 16.338], [6.59, 7.913, 18.263], [4.636, 6.675, 18.12], [2.644, 9.808, 15.454], [2.007, 0.483, 13.009], [1.288, 8.279, 19.404], [3.772, 2.583, 14.397], [9.759, 5.171, 18.138], [6.59, 2.347, 18.483], [4.998, 4.274, 12.651], [1.816, 7.752, 14.25], [0.861, 4.891, 13.018], [1.153, 9.065, 11.402]]}, "run_times": ["melt and quench of 2 cells with the learned potential PET-MAD, 64 runs (163 atoms): 2,283 to 5,986 s each on 4 vCPUs (AMD EPYC, Intel Xeon).", "r²SCAN relaxation in VASP, 127 runs (163 atoms): 1,312 to 5,011 s each on 16 vCPUs (AMD EPYC, Intel Xeon).", "HSE06 single point in VASP, 4 runs (163 atoms): 970 to 1,998 s each on 16 vCPUs (AMD EPYC)."]}